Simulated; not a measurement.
{"formula": "CuScS2", "space_group": "P3m1", "property": "surface energy and band edges", "of": {"face": "(0 0 0 1)", "terminations": ["Cu, with S at 0.84 Å beneath it as cut", "S, with Sc at 1.34 Å beneath it as cut"]}, "method": {"name": "r²SCAN on a slab", "program": "dft"}, "notes": ["The cut breaks 8.3 Cu–S (2.26 Å) bonds per nm², for the two new faces together.", "The slab's two sides differ, so its energy and stress are their means, and any pair of numbers is in the order of the terminations.", "The slab is bare and stoichiometric. A learned potential (PET-OMat) chose its cut.", "The remaining notes are on the crystal's structure and ground state.", "r²SCAN puts Cu's and Ag's filled d levels too high, so such a compound's gap is typically 0.6 to 1.1 eV too narrow, and can close."], "caution": "Some of these results are doubtful; see the notes after them.", "structure": {"cell": {"a": 3.735, "c": 5.997}, "sites": [["Cu", "1a", 0, 0, 0], ["Sc", "1b", "1/3", "2/3", 0.3989], ["S", "1a", 0, 0, 0.6232], ["S", "1c", "2/3", "1/3", 0.1401]], "relaxed_in": "r²SCAN", "starting_structure": "a measured one from the Crystallography Open Database", "slab": {"atoms": 16, "thickness_A": 24.0, "surface_cell": {"a": 3.73, "b": 3.73, "gamma": 120.0}}}, "values": {"mean_surface_energy_J_per_m2": null, "ionisation_energy_eV": null, "electron_affinity_eV": null}, "ground_state": {"method": "r²SCAN", "program": "dft", "energy_above_hull_meV_per_atom": 0, "magnetic_order": "none"}, "notes_on_the_results": {"notes": ["As cut, the slab seems to have an electric field inside, from a polar cut or from charge that passes between its sides, and it wasn't relaxed. Another termination of this face needn't have one. Such a field tilts a slab's levels, and makes its energy depend on its thickness. So its figures are unreliable, and none is given as a value."], "on_the_method": {"known_error": "None applies, since it gives no value."}}, "run_times": {"this_property": ["The learned potential PET-OMat, first guess at the structure, which DFT may not use (4 atoms): 6 s on 4 vCPUs (Intel Xeon).", "The learned potential PET-OMat, screening and relaxations of candidate slabs, 5 runs (at most 128 atoms): from 20 s (1 face) to 1.7 min (12 faces) on 16 vCPUs, summing to 4.5 min.", "r²SCAN single point, 14 runs: from 6 s (4 atoms, 180 k-points) to 78 s (4 atoms, 3,150 k-points) on 4 vCPUs, summing to 6.7 min.", "r²SCAN single point, 15 runs: from 18 s (16 atoms, 225 k-points, cell with vacuum) to 3.5 min (80 atoms, 45 k-points, cell with vacuum) on 16 vCPUs (AMD EPYC), summing to 16 min.", "r²SCAN relaxation in a fixed cell (28 atoms, 10 k-points, cell with vacuum, 4 steps): 74 s on 4 vCPUs (Intel Xeon Platinum 8488C).", "r²SCAN relaxation in a fixed cell, 3 runs (cell with vacuum): from 31 s (40 atoms, 10 k-points, 5 steps) to 1.8 min (80 atoms, 6 k-points, 7 steps) on 16 vCPUs (AMD EPYC), summing to 3.4 min.", "r²SCAN single point with band energies, 2 runs (cell with vacuum): 71 s (40 atoms, 18 k-points, bands at 26 k-points) and 3.1 min (80 atoms, 16 k-points, bands at 15 k-points) on 16 vCPUs (AMD EPYC).", "r²SCAN single point with band energies, 2 runs (4 atoms, bands at 1 k-point): 4 s (144 k-points) and 5 s (243 k-points) on 4 vCPUs (AMD EPYC).", "HSE06 single point with band energies (4 atoms, 243 k-points, bands at 2 k-points): 21 s on 16 vCPUs (Intel Xeon).", "HSE06 single point, 2 runs (cell with vacuum): 8.3 min (28 atoms, 8 k-points) and 77 min (56 atoms, 5 k-points) on 16 vCPUs (AMD EPYC).", "Together these used 31 vCPU-hours.", "These runs were for 6 cuts of its faces together."]}}